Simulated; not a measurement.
{"material": "monolayer SnSe on Ti(10-10)", "family": "contacts to monolayer semiconductors", "design": {"channel": "SnSe", "contact": "Ti", "face": "(10-10)"}, "system": "monolayer SnSe on Ti(10-10)", "channel": "SnSe", "contact": "Ti", "contact_structure": "hcp", "contact_face": "(10-10)", "method": "One unstrained sheet on a slab of the contact, relaxed in r²SCAN+rVV10 by our DFT code, with 0.1 eV of Gaussian smearing, from a structure that the learned potential PET-MAD had chosen and relaxed. The free sheet's HSE06 band edges, with spin–orbit shifts from r²SCAN in VASP, are placed by the electrostatic potential at the sheet's innermost atoms. The values are the cells' weighted mean.", "check_against_measurements": {"summary": "Against published spectra of 18 monolayers on clean conductors (such as those of Bruix et al.), hole barriers were 0.20 eV off (root mean square, and 0.64 at worst), and the change from one channel to another 0.13 eV off, while three monolayer transistors' electron barriers (Xing et al. and Liu et al.) were 0.16 to 0.63 eV under the calculated ones. The change from one contact to another is much less sure: in those spectra it was 0.23 eV off, no better than predicting no change (0.20), and in devices, mostly of thicker flakes that were calculated as one sheet, it was 0.34 eV off against 0.42, a gain that rests on one laboratory's series, with only 5 of 14 large calculated changes measured at half their size or more. One more measured contact gave no result, as its relaxation didn't settle. A later comparison, with one spectrum each of MoSSe, WSSe, PtTe₂, phosphorene, arsenene and PbI₂ (such as that of Sakano et al.), was worse: their hole barriers were 0.38 eV off (0.73 for phosphorene), and a change of channel 0.41 eV, against 0.73 for predicting none. Beyond those, only the dichalcogenides of Mo and W, PtSe₂, InSe and GaSe were compared. The other properties, the metallic compounds and most of the other contacts weren't.", "properties": {"electron barrier": {"bar": "missed, with an error of 0.23 eV in a change of contact in spectra, against 0.20 for predicting no change, though it met the bar in devices and, over all the spectra, for a change of channel", "least_change_taken_as_resolved": "0.45 eV"}, "hole barrier": {"bar": "missed, with an error of 0.23 eV in a change of contact in spectra, against 0.20 for predicting no change, though it met the bar in devices and, over all the spectra, for a change of channel", "least_change_taken_as_resolved": "0.45 eV"}}, "failed": {"a barrier's change between two contacts, against spectra": "an error in a change of 0.23 eV, against a bar of 0.40 and 0.20 for predicting no change, though it beat that against devices"}}, "limits": "This is an ideal, clean and static contact to an undoped sheet, unlike a metal that is evaporated straight onto one. The free sheet's edges are moved rigidly, which leaves out the contact's screening of the gap and the mixing of their states. Barriers read from transistors can be far lower. Only pure Fe, Co and Ni have spin, and no charge density wave is looked for, though a contact's free top layer can relax into one. The sheet can shift one thin slab's work function by up to about 0.3 eV.", "caution": "Some of these results are doubtful; see the notes after them.", "definitions": "The electron barrier is the sheet's conduction edge less the Fermi level, and the hole barrier the Fermi level less its valence edge. The spacing is between the two facing planes of atoms. The work of separation parts the two without letting either relax.", "free_sheet": {"structure": "puckered", "lattice_A": [4.163, 4.5], "ionisation_energy_eV": 4.752, "electron_affinity_eV": 3.206}, "values": {"electron_barrier_eV": 0.511, "hole_barrier_eV": 1.034, "work_function_of_slab_underside_eV": 3.93, "vacuum_level_change_on_adding_sheet_eV": 0.035, "rigid_work_of_separation_J_per_m2": 2.967, "spacing_between_outer_planes_A": 1.615}, "cells": [{"contact_thickness": "8 planes", "contact_strains": [0.0157, -0.0271], "area_A2": 93.68, "weight": 0.5, "values": {"electron_barrier_eV": 0.53, "hole_barrier_eV": 1.015, "work_function_of_slab_underside_eV": 3.911, "vacuum_level_change_on_adding_sheet_eV": 0.077, "rigid_work_of_separation_J_per_m2": 2.972, "spacing_between_outer_planes_A": 1.621}, "largest_force_eV_per_A": 0.035, "structure_from_learned_potential": {"cell_A": [[0.0, 4.5, 0.0], [-20.816, 0.0, 0.0], [0.0, 0.0, 28.013]], "symbols": ["Sn", "Sn", "Se", "Se", "Sn", "Sn", "Se", "Se", "Sn", "Sn", "Se", "Se", "Sn", "Sn", "Se", "Se", "Sn", "Sn", "Se", "Se", "Ti", "Ti", "Ti", "Ti", "Ti", "Ti", "Ti", "Ti", "Ti", "Ti", "Ti", "Ti", "Ti", "Ti", "Ti", "Ti", "Ti", "Ti", "Ti", "Ti", "Ti", "Ti", "Ti", "Ti", "Ti", "Ti", "Ti", "Ti", "Ti", "Ti", "Ti", "Ti", "Ti", "Ti", "Ti", "Ti", "Ti", "Ti", "Ti", "Ti", "Ti", "Ti", "Ti", "Ti", "Ti", "Ti", "Ti", "Ti", "Ti", "Ti", "Ti", "Ti", "Ti", "Ti", "Ti", "Ti"], "positions_A": [[-18.926, -2.219, 17.202], [-17.061, -0.194, 20.742], [-18.975, -2.038, 21.013], [-16.814, 0.381, 17.823], [-15.013, -2.111, 17.529], [-12.838, -0.214, 20.476], [-14.903, -2.004, 20.272], [-13.071, 0.42, 17.741], [-10.687, -2.179, 17.084], [-8.63, -0.672, 20.72], [-10.852, -2.07, 19.85], [-8.642, 0.375, 18.294], [-7.006, -2.176, 17.159], [-4.332, -0.257, 20.187], [-6.411, -2.091, 19.822], [-4.422, 0.228, 17.515], [-1.745, -2.168, 17.108], [-0.244, -0.358, 20.892], [-2.262, -2.06, 19.757], [0.325, 0.362, 18.318], [-0.077, 0.048, 15.818], [-2.932, 0.074, 15.524], [-5.96, 0.049, 15.543], [-8.948, 0.02, 15.824], [-11.857, 0.032, 15.546], [-14.889, -0.078, 15.69], [-17.861, -0.05, 15.518], [-19.402, 2.224, 14.504], [-1.468, 2.272, 14.481], [-4.466, 2.275, 14.48], [-7.479, 2.267, 14.529], [-10.383, 2.254, 14.458], [-13.397, 2.251, 14.499], [-16.354, 2.23, 14.487], [-19.329, 0.0, 13.006], [-1.487, 0.0, 13.006], [-4.46, 0.0, 13.006], [-7.434, 0.0, 13.006], [-10.408, 0.0, 13.006], [-13.382, 0.0, 13.006], [-16.355, 0.0, 13.006], [-17.842, 2.25, 11.995], [-20.816, 2.25, 11.995], [-2.974, 2.25, 11.995], [-5.947, 2.25, 11.995], [-8.921, 2.25, 11.995], [-11.895, 2.25, 11.995], [-14.868, 2.25, 11.995], [-17.842, 0.0, 10.354], [0.0, 0.0, 10.354], [-2.974, 0.0, 10.354], [-5.947, 0.0, 10.354], [-8.921, 0.0, 10.354], [-11.895, 0.0, 10.354], [-14.868, 0.0, 10.354], [-16.355, 2.25, 9.44], [-19.329, 2.25, 9.44], [-1.487, 2.25, 9.44], [-4.46, 2.25, 9.44], [-7.434, 2.25, 9.44], [-10.408, 2.25, 9.44], [-13.382, 2.25, 9.44], [-16.355, 0.0, 7.869], [-19.329, 0.0, 7.869], [-1.487, 0.0, 7.869], [-4.46, 0.0, 7.869], [-7.434, 0.0, 7.869], [-10.408, 0.0, 7.869], [-13.382, 0.0, 7.869], [-14.868, 2.25, 7.0], [-17.842, 2.25, 7.0], [-20.816, 2.25, 7.0], [-2.974, 2.25, 7.0], [-5.947, 2.25, 7.0], [-8.921, 2.25, 7.0], [-11.895, 2.25, 7.0]]}, "structure_after_dft": {"cell_A": [[0.0, 4.5, 0.0], [-20.816, 0.0, 0.0], [0.0, 0.0, 28.013]], "symbols": ["Sn", "Sn", "Se", "Se", "Sn", "Sn", "Se", "Se", "Sn", "Sn", "Se", "Se", "Sn", "Sn", "Se", "Se", "Sn", "Sn", "Se", "Se", "Ti", "Ti", "Ti", "Ti", "Ti", "Ti", "Ti", "Ti", "Ti", "Ti", "Ti", "Ti", "Ti", "Ti", "Ti", "Ti", "Ti", "Ti", "Ti", "Ti", "Ti", "Ti", "Ti", "Ti", "Ti", "Ti", "Ti", "Ti", "Ti", "Ti", "Ti", "Ti", "Ti", "Ti", "Ti", "Ti", "Ti", "Ti", "Ti", "Ti", "Ti", "Ti", "Ti", "Ti", "Ti", "Ti", "Ti", "Ti", "Ti", "Ti", "Ti", "Ti", "Ti", "Ti", "Ti", "Ti"], "positions_A": [[-18.795, -2.191, 17.126], [-17.123, -0.061, 20.655], [-19.075, -1.862, 20.975], [-16.78, 0.496, 17.705], [-14.926, -2.038, 17.509], [-12.937, 0.001, 20.615], [-14.988, -1.835, 20.296], [-13.039, 0.534, 17.716], [-10.922, -2.167, 17.167], [-8.697, -0.424, 20.698], [-10.985, -1.838, 20.145], [-9.062, 0.567, 18.248], [-7.053, -2.144, 17.109], [-4.439, -0.152, 20.103], [-6.558, -1.967, 19.744], [-4.474, 0.322, 17.402], [-1.787, -2.119, 17.131], [-0.343, -0.185, 20.867], [-2.348, -1.926, 19.727], [0.354, 0.532, 18.311], [-0.051, 0.166, 15.858], [-2.911, 0.084, 15.448], [-5.993, 0.063, 15.418], [-8.869, 0.151, 15.798], [-11.88, -0.016, 15.45], [-14.88, -0.026, 15.724], [-17.885, -0.03, 15.414], [-19.395, 2.225, 14.471], [-1.447, 2.281, 14.499], [-4.447, 2.282, 14.529], [-7.466, 2.274, 14.487], [-10.376, 2.238, 14.508], [-13.425, 2.225, 14.549], [-16.318, 2.21, 14.54], [-19.329, 0.0, 12.96], [-1.487, 0.0, 12.96], [-4.46, 0.0, 12.96], [-7.434, 0.0, 12.96], [-10.408, 0.0, 12.96], [-13.382, 0.0, 12.96], [-16.355, 0.0, 12.96], [-17.842, 2.25, 12.03], [-20.816, 2.25, 12.03], [-2.974, 2.25, 12.03], [-5.947, 2.25, 12.03], [-8.921, 2.25, 12.03], [-11.895, 2.25, 12.03], [-14.868, 2.25, 12.03], [-17.842, 0.0, 10.384], [0.0, 0.0, 10.384], [-2.974, 0.0, 10.384], [-5.947, 0.0, 10.384], [-8.921, 0.0, 10.384], [-11.895, 0.0, 10.384], [-14.868, 0.0, 10.384], [-16.355, 2.25, 9.498], [-19.329, 2.25, 9.498], [-1.487, 2.25, 9.498], [-4.46, 2.25, 9.498], [-7.434, 2.25, 9.498], [-10.408, 2.25, 9.498], [-13.382, 2.25, 9.498], [-16.355, 0.0, 7.859], [-19.329, 0.0, 7.859], [-1.487, 0.0, 7.859], [-4.46, 0.0, 7.859], [-7.434, 0.0, 7.859], [-10.408, 0.0, 7.859], [-13.382, 0.0, 7.859], [-14.868, 2.25, 7.015], [-17.842, 2.25, 7.015], [-20.816, 2.25, 7.015], [-2.974, 2.25, 7.015], [-5.947, 2.25, 7.015], [-8.921, 2.25, 7.015], [-11.895, 2.25, 7.015]]}}, {"contact_thickness": "10 planes", "contact_strains": [0.0157, -0.0271], "area_A2": 93.68, "weight": 0.5, "values": {"electron_barrier_eV": 0.492, "hole_barrier_eV": 1.053, "work_function_of_slab_underside_eV": 3.949, "vacuum_level_change_on_adding_sheet_eV": -0.007, "rigid_work_of_separation_J_per_m2": 2.962, "spacing_between_outer_planes_A": 1.61}, "largest_force_eV_per_A": 0.032, "structure_from_learned_potential": {"cell_A": [[0.0, 4.5, 0.0], [-20.816, 0.0, 0.0], [0.0, 0.0, 30.547]], "symbols": ["Sn", "Sn", "Se", "Se", "Sn", "Sn", "Se", "Se", "Sn", "Sn", "Se", "Se", "Sn", "Sn", "Se", "Se", "Sn", "Sn", "Se", "Se", "Ti", "Ti", "Ti", "Ti", "Ti", "Ti", "Ti", "Ti", "Ti", "Ti", "Ti", "Ti", "Ti", "Ti", "Ti", "Ti", "Ti", "Ti", "Ti", "Ti", "Ti", "Ti", "Ti", "Ti", "Ti", "Ti", "Ti", "Ti", "Ti", "Ti", "Ti", "Ti", "Ti", "Ti", "Ti", "Ti", "Ti", "Ti", "Ti", "Ti", "Ti", "Ti", "Ti", "Ti", "Ti", "Ti", "Ti", "Ti", "Ti", "Ti", "Ti", "Ti", "Ti", "Ti", "Ti", "Ti", "Ti", "Ti", "Ti", "Ti", "Ti", "Ti", "Ti", "Ti", "Ti", "Ti", "Ti", "Ti", "Ti", "Ti"], "positions_A": [[-18.92, -2.216, 19.736], [-17.064, -0.195, 23.275], [-18.972, -2.043, 23.547], [-16.813, 0.379, 20.353], [-15.014, -2.109, 20.062], [-12.84, -0.205, 23.006], [-14.901, -2.002, 22.805], [-13.071, 0.425, 20.268], [-10.69, -2.18, 19.611], [-8.628, -0.665, 23.25], [-10.852, -2.059, 22.38], [-8.651, 0.378, 20.824], [-7.007, -2.18, 19.69], [-4.327, -0.267, 22.717], [-6.412, -2.093, 22.353], [-4.422, 0.228, 20.047], [-1.741, -2.17, 19.636], [-0.242, -0.362, 23.417], [-2.256, -2.069, 22.288], [0.332, 0.359, 20.844], [-0.074, 0.048, 18.345], [-2.93, 0.073, 18.057], [-5.96, 0.046, 18.075], [-8.95, 0.018, 18.353], [-11.858, 0.031, 18.073], [-14.89, -0.077, 18.221], [-17.859, -0.046, 18.046], [-19.4, 2.226, 17.034], [-1.467, 2.271, 17.008], [-4.466, 2.274, 17.01], [-7.479, 2.266, 17.059], [-10.384, 2.251, 16.984], [-13.4, 2.249, 17.027], [-16.352, 2.231, 17.015], [-19.329, 0.0, 15.539], [-1.487, 0.0, 15.539], [-4.46, 0.0, 15.539], [-7.434, 0.0, 15.539], [-10.408, 0.0, 15.539], [-13.382, 0.0, 15.539], [-16.355, 0.0, 15.539], [-17.842, 2.25, 14.52], [-20.816, 2.25, 14.52], [-2.974, 2.25, 14.52], [-5.947, 2.25, 14.52], [-8.921, 2.25, 14.52], [-11.895, 2.25, 14.52], [-14.868, 2.25, 14.52], [-17.842, 0.0, 12.877], [0.0, 0.0, 12.877], [-2.974, 0.0, 12.877], [-5.947, 0.0, 12.877], [-8.921, 0.0, 12.877], [-11.895, 0.0, 12.877], [-14.868, 0.0, 12.877], [-16.355, 2.25, 11.974], [-19.329, 2.25, 11.974], [-1.487, 2.25, 11.974], [-4.46, 2.25, 11.974], [-7.434, 2.25, 11.974], [-10.408, 2.25, 11.974], [-13.382, 2.25, 11.974], [-16.355, 0.0, 10.289], [-19.329, 0.0, 10.289], [-1.487, 0.0, 10.289], [-4.46, 0.0, 10.289], [-7.434, 0.0, 10.289], [-10.408, 0.0, 10.289], [-13.382, 0.0, 10.289], [-14.868, 2.25, 9.438], [-17.842, 2.25, 9.438], [-20.816, 2.25, 9.438], [-2.974, 2.25, 9.438], [-5.947, 2.25, 9.438], [-8.921, 2.25, 9.438], [-11.895, 2.25, 9.438], [-14.868, 0.0, 7.828], [-17.842, 0.0, 7.828], [0.0, 0.0, 7.828], [-2.974, 0.0, 7.828], [-5.947, 0.0, 7.828], [-8.921, 0.0, 7.828], [-11.895, 0.0, 7.828], [-13.382, 2.25, 7.0], [-16.355, 2.25, 7.0], [-19.329, 2.25, 7.0], [-1.487, 2.25, 7.0], [-4.46, 2.25, 7.0], [-7.434, 2.25, 7.0], [-10.408, 2.25, 7.0]]}, "structure_after_dft": {"cell_A": [[0.0, 4.5, 0.0], [-20.816, 0.0, 0.0], [0.0, 0.0, 30.547]], "symbols": ["Sn", "Sn", "Se", "Se", "Sn", "Sn", "Se", "Se", "Sn", "Sn", "Se", "Se", "Sn", "Sn", "Se", "Se", "Sn", "Sn", "Se", "Se", "Ti", "Ti", "Ti", "Ti", "Ti", "Ti", "Ti", "Ti", "Ti", "Ti", "Ti", "Ti", "Ti", "Ti", "Ti", "Ti", "Ti", "Ti", "Ti", "Ti", "Ti", "Ti", "Ti", "Ti", "Ti", "Ti", "Ti", "Ti", "Ti", "Ti", "Ti", "Ti", "Ti", "Ti", "Ti", "Ti", "Ti", "Ti", "Ti", "Ti", "Ti", "Ti", "Ti", "Ti", "Ti", "Ti", "Ti", "Ti", "Ti", "Ti", "Ti", "Ti", "Ti", "Ti", "Ti", "Ti", "Ti", "Ti", "Ti", "Ti", "Ti", "Ti", "Ti", "Ti", "Ti", "Ti", "Ti", "Ti", "Ti", "Ti"], "positions_A": [[-18.814, -2.197, 19.646], [-17.164, -0.093, 23.18], [-19.1, -1.886, 23.547], [-16.809, 0.471, 20.238], [-14.977, -2.056, 20.013], [-12.97, -0.04, 23.041], [-15.007, -1.872, 22.796], [-13.074, 0.522, 20.2], [-10.821, -2.149, 19.66], [-8.723, -0.518, 23.203], [-10.996, -1.897, 22.461], [-8.858, 0.551, 20.792], [-6.934, -2.16, 19.658], [-4.413, -0.132, 22.675], [-6.493, -1.965, 22.338], [-4.49, 0.352, 19.957], [-1.797, -2.118, 19.659], [-0.36, -0.188, 23.406], [-2.337, -1.925, 22.258], [0.369, 0.508, 20.856], [-0.058, 0.159, 18.408], [-2.926, 0.094, 17.988], [-5.97, 0.049, 17.936], [-8.909, 0.138, 18.335], [-11.866, 0.027, 17.979], [-14.893, -0.033, 18.235], [-17.9, -0.034, 17.942], [-19.41, 2.225, 16.995], [-1.451, 2.28, 17.028], [-4.451, 2.279, 17.024], [-7.472, 2.28, 17.042], [-10.374, 2.251, 17.023], [-13.426, 2.234, 17.056], [-16.331, 2.218, 17.051], [-19.329, 0.0, 15.496], [-1.487, 0.0, 15.496], [-4.46, 0.0, 15.496], [-7.434, 0.0, 15.496], [-10.408, 0.0, 15.496], [-13.382, 0.0, 15.496], [-16.355, 0.0, 15.496], [-17.842, 2.25, 14.558], [-20.816, 2.25, 14.558], [-2.974, 2.25, 14.558], [-5.947, 2.25, 14.558], [-8.921, 2.25, 14.558], [-11.895, 2.25, 14.558], [-14.868, 2.25, 14.558], [-17.842, 0.0, 12.896], [0.0, 0.0, 12.896], [-2.974, 0.0, 12.896], [-5.947, 0.0, 12.896], [-8.921, 0.0, 12.896], [-11.895, 0.0, 12.896], [-14.868, 0.0, 12.896], [-16.355, 2.25, 12.02], [-19.329, 2.25, 12.02], [-1.487, 2.25, 12.02], [-4.46, 2.25, 12.02], [-7.434, 2.25, 12.02], [-10.408, 2.25, 12.02], [-13.382, 2.25, 12.02], [-16.355, 0.0, 10.336], [-19.329, 0.0, 10.336], [-1.487, 0.0, 10.336], [-4.46, 0.0, 10.336], [-7.434, 0.0, 10.336], [-10.408, 0.0, 10.336], [-13.382, 0.0, 10.336], [-14.868, 2.25, 9.48], [-17.842, 2.25, 9.48], [-20.816, 2.25, 9.48], [-2.974, 2.25, 9.48], [-5.947, 2.25, 9.48], [-8.921, 2.25, 9.48], [-11.895, 2.25, 9.48], [-14.868, 0.0, 7.832], [-17.842, 0.0, 7.832], [0.0, 0.0, 7.832], [-2.974, 0.0, 7.832], [-5.947, 0.0, 7.832], [-8.921, 0.0, 7.832], [-11.895, 0.0, 7.832], [-13.382, 2.25, 7.004], [-16.355, 2.25, 7.004], [-19.329, 2.25, 7.004], [-1.487, 2.25, 7.004], [-4.46, 2.25, 7.004], [-7.434, 2.25, 7.004], [-10.408, 2.25, 7.004]]}}], "notes_on_the_results": {"notes": ["a bond in the sheet has changed by over 10%, so the barriers only say where the free sheet's edges would lie"]}, "run_times": ["starting structure from the learned potential PET-MAD, 2 runs (76 to 90 atoms): 92 to 99 s each on 16 vCPUs (AMD EPYC).", "r²SCAN+rVV10 relaxation in our DFT code, 2 runs (76 to 90 atoms): 3,312 to 3,326 s each on 16 vCPUs (Intel Xeon).", "r²SCAN+rVV10 single point in our DFT code, 2 runs (76 to 90 atoms): 135 to 216 s each on 60 vCPUs (AMD EPYC, Intel Xeon).", "r²SCAN+rVV10 single points on the whole and its two parts in our DFT code, 2 runs (76 to 90 atoms): 905 to 1,237 s each on 16 vCPUs (Intel Xeon)."]}